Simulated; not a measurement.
{"formula": "Ag3PSe4", "space_group": "Pmn2_1", "property": "point defect", "of": {"defect": "Li on Ag's site", "site": ["Ag", "2a", 0, 0.1622, 0]}, "method": {"name": "r²SCAN supercell at one k-point, searched from several starting structures in PBEsol, corrected for its size, and set against HSE06's band edges", "program": "VASP 6.6.1, with our DFT code for the band edges and the permittivity, and pydefect 0.10.1 for the correction", "known_error": "This sort of defect wasn't checked systematically, but donors' levels deeper than 0.1 eV were 0.4 eV from measured ones on average, and anion vacancies' 0.6 eV; formation energies were 0.5 eV off for Schottky and Frenkel pairs, nearly all in halides, and a like calculation of neutral oxygen vacancies was 0.8 eV off."}, "notes": ["An electron that might trap itself beside it wasn't sought. Places off the site weren't searched at a charge of 0, and so small an ion may lie lower at one. Only the nearest neighbours are listed, so longer bonds may be left out.", "The remaining notes are on the crystal's structure and ground state.", "r²SCAN puts Cu's and Ag's filled d levels too high, so such a compound's gap is typically 0.6 to 1.1 eV too narrow, and can close."], "caution": "Some of these results are doubtful; see the notes after them.", "values": {"stable_charges": null, "transition_levels": null, "formation_energy_with_fermi_level_at_valence_band_top_eV": null, "formation_energy_with_fermi_level_in_mid_gap_eV": null}, "structure": {"cell": {"a": 7.959, "b": 7.343, "c": 6.674}, "sites": [["Ag", "2a", 0, 0.1622, 0], ["Ag", "4b", 0.2045, 0.2793, 0.3778], ["P", "2a", 0, 0.7984, 0.4077], ["Se", "2a", 0, 0.0645, 0.5694], ["Se", "2a", 0, 0.8105, 0.0744], ["Se", "4b", 0.2252, 0.6372, 0.5032]], "relaxed_in": "r²SCAN", "starting_structure": "a calculated one from the Materials Project"}, "ground_state": {"method": "r²SCAN", "program": "our DFT code", "energy_above_hull_meV_per_atom": 2, "magnetic_order": "none"}, "notes_on_the_results": {"notes": ["Charges from +2 to −2 were calculated, in a supercell of 48 atoms whose images lie 9.9 Å apart. There, at one mean-value k-point, away from Γ, VASP relaxed 14 defect structures with PBEsol, and then, with r²SCAN, the best at each charge that the defect held. A relaxation stops, often at its first step in the second functional, once it is predicted to gain under 4 meV more in the first or 8 meV in the second, and that gain is counted. One that runs out of steps may have up to 50 meV left. The size correction (after Kumagai and Oba) uses a static permittivity of 10.7 to 11.8 by axis. Of two sites it is on the one that is lowest at a charge of 0, by 0.03 eV in PBEsol. Its other charges were started only there, and on another site its levels may differ.", "The band edges are HSE06's, by our DFT code, 1.4 eV apart. Aligned by the mean electrostatic potential, HSE06's valence-band top lies 0.38 eV below r²SCAN's, and its conduction-band bottom 0.21 eV above r²SCAN's, whose gap is 0.82 eV with the supercell's settings. Unless it is said below, a deep level stays put while those edges move, so its depth changes by that edge's shift.", "The defect's levels aren't settled, since at a charge of −2 the whole cell rearranged. Started from the same rearrangement, the perfect supercell gains nothing that matters in PBEsol, so the rearrangement is the defect's own, and reaches too far for this cell.", "The study goes on without counting those runs of the defect, so none of the numbers below is settled. That leaves no calculated state at a charge of −2, though one there may be stable. It may lie far lower, so any formation energy below may be far too high, and any charge beyond those that were calculated is a guess. The states that are counted give no level in the gap.", "At a charge of 0, it has 4 Se at 2.52 to 2.67 Å, where Ag had 4 Se at 2.63 to 2.96 Å and 2 Ag at 3.12 Å, and lies 0.4 Å off the site.", "Formation energy, not settled: 0.16 eV with the Fermi level in mid-gap (0.16 eV at the valence-band top and 0.16 eV at the conduction-band bottom), under the conditions of growth that favour the defect most, with chemical potentials, counted from the elements at 0 K, of −2.31 eV for Li and −0.26 eV for Ag, in equilibrium with solid AgSe₂ (structure by analogy), solid Ag₇PSe₆ from the Materials Project and solid Li₄P₂Se₆ (structure by analogy). These energies put the crystal 2 meV per atom above its competing phases of other formulas, which is within the functional's error, so it is taken as level with them, which narrows the chemical potentials' range or fixes them.", "At a charge of −2 at least one starting structure didn't settle, or rearranged the whole cell, and is left out.", "These further numbers aren't settled. A state at a charge of −2 isn't counted, since the whole cell rearranged. If it is counted, then by r²SCAN's own states, at 0 and −2, the uncounted state at a charge of −2 misses being stable by 0.68 eV.", "The remaining notes are on the crystal's structure and ground state.", "The crystal's relaxation moved far from the starting structure."]}, "run_times": {"this_property": ["Our DFT code, r²SCAN single point (16 atoms, 36 k-points): 24 s on 4 vCPUs (AMD EPYC).", "Our DFT code, HSE06 single point with band energies (16 atoms, 54 k-points, bands at 1 k-point): 6.0 min on 16 vCPUs (Intel Xeon).", "Our DFT code, r²SCAN single point with band energies (16 atoms, 54 k-points, bands at 4 k-points): 28 s on 4 vCPUs (AMD EPYC).", "Our DFT code, r²SCAN DFPT Γ-point phonons, permittivity and Born charges with their ground state (16 atoms, 72 k-points, 252-point k-mesh for the density and further k-points of its own for the field's response): 6.7 min on 16 vCPUs (Intel Xeon).", "pydefect, finite-size charge corrections, 13 runs: 1 to 2 s each on 4 vCPUs (AMD EPYC), summing to 25 s.", "Its runs, timed or not, include those on the perfect crystal, and any on an element, but not those behind its hull of competing phases."]}}